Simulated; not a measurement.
{"material": "amorphous Al₅₅Hf₄₅ oxynitride with 20% N", "family": "amorphous high-κ oxides", "design": {"base": "Al", "second": "Hf", "second_percent": 45, "third": null, "third_percent": 0, "fourth": null, "fourth_percent": 0, "nitrogen": 20}, "nominal_atomic_percent": {"Al": 21.42, "Hf": 17.52, "N": 12.21, "O": 48.85}, "method": "One cell of this glass, which learned potentials quenched from the melt and DFT then relaxed. One cell's values scatter about the glass's. Springs kept the hot anions from pairing. So fast a quench leaves more disorder than a real glass has, and the composition may really crystallise or unmix. VASP then calculated the cells in r²SCAN+rVV10 at one k-point, without spin. A cell counts as relaxed if no force is over 0.15 eV/Å. A learned potential proposes how the ions follow a strain or a field, and directions in which it slides are pinned. That can leave one cell's modulus a fifth too high. The moduli are Voigt's averages, an upper bound. Neighbours are counted within 1.32 times the cation's usual distance to its three nearest anions, and their means are over the cations. The mean bond length averages each kind of bond's median. The formation energy is from the elements' crystals and molecules, whose runs had their own cutoff and k-meshes, with no correction. The electrons' responses are plain r²SCAN's. The spectrum is of independent electrons on a finer mesh, with the empty bands raised by HSE06's shift. Tauc's line is fitted where α is 30,000 to 200,000 per cm, and no gap is given where it ends well below the cells' lowest transitions. The index is at 633 nm, from ε∞ in a finite field, with that spectrum's dispersion.", "check_against_measurements": {"summary": "Against measurements on dense films and bulk glasses of oxides and oxynitrides, this method's mean error, and its root-mean-square error in a change, were: density 1% low and 5% (45 cases); Young's modulus 18% low and 21% (29 cases); index 1% high and 3% (34 cases); dielectric constant κ 3% low and 37% (76 cases); Tauc gap 13% low and 23% (31 cases, and 1 with no value). Over amorphous materials of all sorts, they were 1% high and 2% for 50 bond lengths, and 1% high and 13% for 53 coordination numbers. No formation energy or thermal conductivity was compared.", "properties": {"density": {"bar": "met", "least_change_taken_as_resolved": "12%"}, "Young's modulus": {"bar": "missed, with an error in a change of 21% (23% among films), against a bar of 11% and 64% for predicting no change", "least_change_taken_as_resolved": "26%"}, "refractive index": {"bar": "missed, with an error in a change of 4.1% among films, against a bar of 3.5% and 19% for predicting no change", "least_change_taken_as_resolved": "7%"}, "dielectric constant κ": {"bar": "missed, with an error in a change of 37% (45% among films), against a bar of 15% and 90% for predicting no change", "least_change_taken_as_resolved": "57%"}, "Tauc gap": {"bar": "missed, with an error in a change of 23%, against a bar of 9% and 39% for predicting no change", "least_change_taken_as_resolved": "26%"}, "mean bond length": {"bar": "missed, with an error in a change of 2.7% among films, against a bar of 2% and 22% for predicting no change", "least_change_taken_as_resolved": "4%"}, "mean coordination number": {"bar": "missed, with an error in a change of 13% (15% among films), against a bar of 10% and 69% for predicting no change", "least_change_taken_as_resolved": "17%"}}}, "atoms_in_the_cell": {"Al": 20, "Hf": 18, "N": 12, "O": 48}, "density_g_per_cm3": 6.705, "youngs_modulus_gpa": 164.995, "mean_coordination": 5.289, "mean_bond_length_angstrom": 1.991, "formation_energy_ev_per_atom": -3.029, "static_dielectric_constant": 14.75, "refractive_index": 2.021, "tauc_gap_ev": 4.308, "bulk_modulus_gpa": 126.294, "shear_modulus_gpa": 64.337, "electronic_dielectric_constant": 3.95, "hse06_gap_between_levels_at_gamma_ev": 4.221, "failures": [], "structure_from_the_learned_potential": {"cubic_cell_side_angstrom": 10.527, "positions_angstrom": {"Al": [[4.489, 8.573, 2.606], [2.392, 5.178, 6.09], [7.169, 2.859, 0.616], [3.046, 7.625, 7.48], [9.339, 6.944, 3.64], [8.941, 10.038, 6.597], [8.058, 8.868, 1.187], [10.256, 9.464, 3.221], [4.133, 4.339, 8.538], [0.998, 1.236, 6.433], [6.826, 4.569, 8.735], [3.783, 5.459, 0.806], [3.604, 7.967, 10.157], [7.622, 5.201, 4.581], [1.643, 7.1, 2.519], [1.425, 2.049, 3.311], [7.614, 10.495, 9.503], [4.485, 2.984, 2.307], [0.435, 7.773, 6.224], [9.874, 4.538, 2.264]], "Hf": [[9.759, 4.619, 7.292], [8.648, 7.517, 8.854], [6.186, 6.625, 6.798], [9.294, 2.36, 4.888], [3.731, 2.422, 5.76], [4.413, 5.782, 4.081], [9.497, 1.574, 1.833], [1.922, 2.791, 0.198], [9.762, 1.934, 8.909], [2.519, 10.394, 8.532], [5.041, 0.414, 0.215], [0.298, 9.13, 0.3], [6.634, 5.992, 1.446], [1.082, 5.682, 9.922], [6.29, 1.05, 4.332], [6.729, 1.883, 7.442], [5.608, 9.597, 7.332], [6.968, 8.486, 4.264]], "N": [[8.536, 8.466, 2.955], [8.198, 5.511, 2.842], [4.04, 8.884, 8.41], [4.743, 4.812, 2.242], [5.649, 2.053, 1.251], [8.398, 0.677, 7.885], [5.914, 0.508, 8.888], [5.944, 5.203, 5.242], [3.14, 4.281, 10.065], [5.282, 1.001, 6.177], [6.991, 8.312, 7.991], [10.394, 3.021, 3.259]], "O": [[8.948, 4.382, 5.427], [2.692, 2.472, 2.081], [5.508, 9.841, 3.44], [4.751, 2.326, 3.941], [3.139, 3.917, 7.129], [10.427, 7.261, 0.057], [8.163, 1.3, 3.375], [5.591, 3.274, 8.348], [7.381, 2.375, 5.533], [10.473, 2.716, 6.654], [2.724, 1.181, 7.046], [0.018, 8.16, 4.549], [8.25, 3.377, 8.277], [0.253, 6.063, 2.958], [2.602, 6.713, 8.939], [2.999, 4.425, 4.617], [8.209, 1.536, 10.383], [4.842, 6.767, 0.294], [8.689, 3.381, 1.362], [7.518, 10.011, 5.457], [0.952, 8.665, 2.148], [1.775, 8.677, 6.918], [5.328, 5.656, 8.321], [6.806, 4.505, 10.496], [0.785, 5.902, 6.246], [9.425, 10.084, 1.5], [8.02, 6.913, 5.147], [5.779, 7.312, 2.914], [0.521, 0.562, 2.995], [4.114, 9.205, 1.013], [8.994, 9.313, 9.805], [6.793, 9.89, 0.562], [5.454, 8.188, 5.726], [0.45, 3.72, 8.944], [0.664, 4.33, 0.93], [0.6, 0.563, 8.153], [0.307, 1.469, 0.142], [3.128, 1.156, 9.986], [7.855, 5.739, 7.798], [2.049, 9.091, 10.016], [10.111, 0.452, 5.568], [7.715, 7.27, 0.335], [10.201, 6.147, 8.491], [3.545, 6.5, 6.224], [9.6, 8.459, 7.147], [2.338, 6.515, 0.993], [1.988, 1.818, 4.928], [3.223, 7.475, 3.326]]}}, "structure_relaxed_by_dft": {"cubic_cell_side_angstrom": 10.511, "positions_angstrom": {"Al": [[4.475, 8.56, 2.599], [2.345, 5.165, 6.049], [7.16, 2.853, 0.616], [3.062, 7.601, 7.439], [9.33, 6.925, 3.642], [8.92, 10.006, 6.592], [8.048, 8.852, 1.179], [10.228, 9.444, 3.201], [4.108, 4.38, 8.515], [1.001, 1.216, 6.429], [6.807, 4.57, 8.733], [3.784, 5.456, 0.819], [3.61, 7.951, 10.126], [7.612, 5.18, 4.58], [1.638, 7.111, 2.499], [1.426, 2.053, 3.303], [7.583, 10.468, 9.489], [4.454, 2.985, 2.308], [0.447, 7.773, 6.208], [9.862, 4.531, 2.255]], "Hf": [[9.737, 4.582, 7.299], [8.7, 7.5, 8.873], [6.272, 6.633, 6.792], [9.283, 2.341, 4.89], [3.712, 2.442, 5.753], [4.4, 5.803, 4.115], [9.475, 1.57, 1.837], [1.912, 2.774, 0.151], [9.745, 1.893, 8.9], [2.531, 10.345, 8.487], [5.02, 0.422, 0.217], [0.31, 9.209, 0.283], [6.621, 5.986, 1.449], [1.1, 5.679, 9.916], [6.267, 1.058, 4.316], [6.706, 1.904, 7.438], [5.625, 9.59, 7.319], [6.947, 8.467, 4.251]], "N": [[8.511, 8.432, 2.951], [8.192, 5.497, 2.853], [4.063, 8.841, 8.387], [4.738, 4.815, 2.258], [5.638, 2.052, 1.262], [8.363, 0.672, 7.867], [5.891, 0.522, 8.876], [5.933, 5.186, 5.25], [3.141, 4.278, 10.065], [5.269, 1.015, 6.163], [7.024, 8.307, 7.979], [10.377, 3.023, 3.256]], "O": [[8.939, 4.364, 5.434], [2.667, 2.481, 2.059], [5.493, 9.816, 3.44], [4.718, 2.313, 3.932], [3.097, 3.946, 7.124], [10.432, 7.32, 10.506], [8.148, 1.299, 3.373], [5.558, 3.294, 8.332], [7.371, 2.37, 5.52], [10.451, 2.689, 6.669], [2.721, 1.201, 7.048], [0.011, 8.158, 4.538], [8.229, 3.362, 8.279], [0.259, 6.065, 2.945], [2.618, 6.678, 8.89], [2.992, 4.393, 4.602], [8.189, 1.522, 10.372], [4.847, 6.758, 0.289], [8.679, 3.377, 1.355], [7.496, 9.986, 5.45], [0.941, 8.666, 2.118], [1.792, 8.681, 6.906], [5.332, 5.671, 8.281], [6.793, 4.503, 10.493], [0.753, 5.906, 6.231], [9.39, 10.066, 1.524], [7.999, 6.902, 5.17], [5.756, 7.294, 2.916], [0.511, 0.564, 3.0], [4.103, 9.189, 1.006], [8.976, 9.329, 9.794], [6.768, 9.861, 0.556], [5.448, 8.156, 5.729], [0.471, 3.659, 8.955], [0.656, 4.333, 0.922], [0.602, 0.526, 8.143], [0.313, 1.395, 0.146], [3.119, 1.142, 9.962], [7.878, 5.728, 7.834], [2.065, 9.059, 9.986], [10.092, 0.438, 5.57], [7.723, 7.255, 0.34], [10.209, 6.098, 8.495], [3.484, 6.498, 6.14], [9.611, 8.443, 7.154], [2.344, 6.526, 0.977], [1.97, 1.812, 4.928], [3.205, 7.483, 3.32]]}}, "run_times": ["melt and quench on the learned potential PET-MAD-S 1.6 (with VASP's single points, to correct its pressure), 6 runs (98 to 103 atoms): 3,057 to 12,203 s each on 4 vCPUs (AMD EPYC, Intel Xeon).", "r²SCAN+rVV10 relaxation in VASP, 6 runs (98 to 103 atoms): 220 to 1,729 s each on 16 vCPUs (AMD EPYC, Intel Xeon).", "r²SCAN response to a field in VASP, 4 runs (98 to 100 atoms): 705 to 1,611 s each on 16 vCPUs (AMD EPYC, Intel Xeon).", "r²SCAN+rVV10 force constants in VASP, 4 runs (98 to 100 atoms): 471 to 1,119 s each on 16 vCPUs (AMD EPYC).", "r²SCAN+rVV10 elastic constants in VASP, 6 runs (98 to 103 atoms): 749 to 2,364 s each on 16 vCPUs (AMD EPYC, Intel Xeon).", "HSE06 levels in VASP, 4 runs (98 to 100 atoms): 196 to 283 s each on 16 vCPUs (AMD EPYC, Intel Xeon).", "r²SCAN optical spectrum in VASP, 4 runs (98 to 100 atoms): 471 to 690 s each on 16 vCPUs (AMD EPYC, Intel Xeon)."]}